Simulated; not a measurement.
{"formula": "FeZrF6", "space_group": "P-1", "property": "relaxed structure and formation energy", "method": {"name": "r²SCAN+U (U = 2.5 eV on Fe)", "program": "dft", "known_error": "On oxides and halides with a U in our tests, it missed measured formation enthalpies by 0.03 eV per atom and volumes by 1% on average. Its competing phases and elements may have used any of our builds. Put on one zero, their energies agreed within 0.13 meV per atom in nine of ten, but about one magnetic run in fifty ended in another state."}, "notes": ["The hull is built from a list of measured and predicted phases of these elements, in the same method. Most of those were relaxed by a learned potential and then loosely by DFT, which in a few left the potential's cell as it was.", "The energies of the metals with a U, and of O₂, F₂ and Cl₂, each have a shift that is fitted to measured formation enthalpies.", "In our tests on fluorides of Cr and Co, the method favoured the metal's higher valence by about 0.2 eV per metal atom, which bears on the energy above the hull.", "A label such as F1 counts that element's sites, in the structure's order.", "The formation energy is relative to Fe's fitted energy, ω-Zr (not its usual form) and F₂'s fitted energy.", "Its gap is called direct or indirect in the zone of the magnetic cell, which is twice as large as the crystal's primitive cell and folds its bands.", "In our tests on five chlorides and bromides, the gap in r²SCAN with a U was up to 1.5 eV too narrow. We have tested no fluoride, whose gap may be several eV too narrow.", "r²SCAN+U can choose the wrong magnetic order, or give one to a crystal that really has none."], "caution": "Some of these results are doubtful; see the notes after them.", "values": {"formation_energy_eV_per_atom": -3.47, "energy_above_hull_meV_per_atom": 20, "band_gap_eV": 3.21, "gap_is_direct": false, "least_direct_gap_eV": 3.24, "density_g_per_cm3": 3.48, "volume_Å3_per_atom": 15.56, "magnetic_order": "antiferromagnetic", "kind_of_order_is_decided_in_this_method": true, "net_moment_μB_per_formula_unit": 0.0, "dimensions_of_bonding": 3, "is_polar": false, "nearest_neighbours_Å": {"Zr–F": 2.01, "Fe–F": 2.02}, "neighbours": {"Fe": "6 F (2 at 2.02 and 4 at 2.09 Å) [FeF₆ octahedron]", "Zr": "6 F (4 at 2.01 and 2 at 2.03 Å) [ZrF₆ octahedron]", "F1": "1 Zr at 2.01 Å and 1 Fe at 2.09 Å (Zr–F–Fe 152°)", "F2": "1 Fe at 2.02 Å and 1 Zr at 2.03 Å (Fe–F–Zr 153°)", "F3": "1 Zr at 2.01 Å and 1 Fe at 2.09 Å (Zr–F–Fe 152°)"}, "shortest_distances_of_other_pairs_Å": {"Fe–Zr": 3.94}, "lowest_mixture_of_other_formulas": [{"formula": "ZrF4", "space_group": "P2_1/c", "share_of_atoms": 0.625, "formation_energy_eV_per_atom": -4.062, "structure_is_from": "the Materials Project"}, {"formula": "FeF2", "space_group": "P4_2/mnm", "share_of_atoms": 0.375, "formation_energy_eV_per_atom": -2.537, "structure_is_from": "the Materials Project"}], "energy_above_that_mixture_meV_per_atom": 20}, "structure": {"cell": {"a": 5.46, "b": 5.521, "c": 5.687, "alpha": 61.53, "beta": 61.83, "gamma": 60.25}, "sites": [["Fe", "1a", 0, 0, 0], ["Zr", "1h", 0.5, 0.5, 0.5], ["F", "2i", 0.1651, 0.3443, 0.7452], ["F", "2i", 0.2478, 0.8349, 0.2526], ["F", "2i", 0.3455, 0.7469, 0.743]], "relaxed_in": "r²SCAN+U (U = 2.5 eV on Fe)", "before_relaxation": {"source": "a calculated one from the Open Quantum Materials Database", "space_group": "P-1", "cell": {"a": 4.814, "b": 4.849, "c": 5.485, "alpha": 65.05, "beta": 64.52, "gamma": 61.36}, "sites": [["Fe", "1a", 0, 0, 0], ["Zr", "1h", 0.5, 0.5, 0.5], ["F", "2i", 0.0745, 0.4205, 0.7509], ["F", "2i", 0.2462, 0.9154, 0.2552], ["F", "2i", 0.4279, 0.7537, 0.748]]}}, "notes_on_the_results": {"notes": ["DFT reaches this structure both by itself and after a learned potential has taken the relaxation's first steps. No distortion of lower symmetry was looked for, except any that an order of spins or orbitals brings, so the crystal may be unstable against one.", "The crystal's relaxation moved far from the starting structure.", "Through its 6 F, Fe shares corners with 6 Zr. Through its 6 F, Zr shares corners with 6 Fe.", "Another structure of this formula, one from the Materials Project in space group Immm, lies 2 meV per atom above the crystal, which counts as a tie, and its volume is about 9% larger.", "Occupations of the d shells' natural orbitals, out of 1 for each spin, with U = 2.5 eV on Fe: Fe, majority 1.00 × 3, 0.99 × 2 and minority 0.99, 0.08, 0.06, 0.02 × 2.", "The electrons with a U may settle in several states, and this is the lowest that a search found in this cell."]}, "run_times": {"relaxation_and_ground_state": ["The learned potential PET-OMat, first guess at the structure, which DFT may not use (8 atoms): 14 s on 4 vCPUs (AMD EPYC).", "r²SCAN+U single point, 19 runs: from 3 s (8 atoms, 48 k-points, light settings) to 36 s (8 atoms, 100 k-points, spin-polarised) on 4 vCPUs, summing to 5.3 min.", "r²SCAN+U single point, 7 runs (spin-polarised): from 15 s (8 atoms, 210 k-points, light settings) to 46 s (16 atoms, 196 k-points) on 16 vCPUs (AMD EPYC), summing to 2.7 min.", "r²SCAN+U search for the lowest filling of the orbitals, 3 runs (spin-polarised, light settings): from 80 s (8 atoms, 3×3×3 k-mesh) to 1.8 min (16 atoms, 12 k-points) on 4 vCPUs, summing to 4.5 min.", "r²SCAN+U relaxation, 6 runs (spin-polarised): from 7 s (8 atoms, 48 k-points, 2 steps) to 1.9 min (8 atoms, 4×4×4 k-mesh, 23 steps) on 16 vCPUs, summing to 5.5 min.", "r²SCAN+U single point with band energies, 3 runs (16 atoms, 196 k-points, spin-polarised): from 21 s (bands at 15 k-points) to 39 s (bands at 145 k-points) on 16 vCPUs (AMD EPYC), summing to 92 s.", "Together these used 3.3 vCPU-hours."]}}